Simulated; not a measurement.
{"formula": "Ag2Al2TeSe3", "space_group": "C2", "property": "point defect", "of": {"defect": "Mg on Al's site"}, "method": {"name": "HSE06 supercell at one k-point, with the atoms held where r²SCAN+rVV10 left them after a search in PBEsol, and corrected for its size", "program": "VASP 6.6.1, with our DFT code for the band gap and the permittivities, and pydefect 0.10.1 for the correction"}, "notes": ["Charges from +1 to −1 were calculated, in a supercell of 48 atoms whose images lie 11.1 Å apart. There, at one mean-value k-point, away from Γ, VASP relaxed eight defect structures with PBEsol, and then, with r²SCAN+rVV10, the best at each charge that the defect held. A relaxation stops, often at its first step in the second functional, once it is predicted to gain under 4 meV more in the first or 8 meV in the second, and that gain is counted. One that runs out of steps may have up to 50 meV left. The size correction (after Kumagai and Oba) uses a static permittivity of 8.4 to 8.9 by axis.", "Only the nearest neighbours are listed, so longer bonds may be left out.", "The remaining notes are on the crystal's structure and ground state.", "r²SCAN+rVV10 puts Cu's and Ag's filled d levels too high, so such a compound's gap is typically 0.6 to 1.1 eV too narrow, and can close."], "caution": "Some of these results are doubtful; see the notes after them.", "structure": {"cell": {"a": 12.573, "b": 6.013, "c": 6.137, "beta": 117.71}, "sites": [["Ag", "4c", 0.133, 0, 0.873], ["Al", "4c", 0.129, 0.5251, 0.3892], ["Te", "2a", 0, 0.2886, 0], ["Se", "2b", 0, 0.7369, 0.5], ["Se", "4c", 0.2495, 0.2697, 0.7107]], "relaxed_in": "r²SCAN+rVV10", "starting_structure": "a calculated one from the Open Quantum Materials Database"}, "values": {"host_band_gap_eV": 2.19, "stable_charges": [0, -1], "transition_levels": [{"charges": "0/-1", "above_valence_band_eV": null, "below_conduction_band_eV": null}]}, "ground_state": {"method": "r²SCAN+rVV10", "program": "our DFT code", "energy_above_hull_meV_per_atom": 29, "magnetic_order": "none"}, "notes_on_the_results": {"notes": ["VASP then ran HSE06 on three of the defect's structures and on the perfect cell, with the atoms held. Those are the states that were stable in r²SCAN or might become so, and the hybrid hasn't tested any other charge. The valence-band top is the perfect cell's highest level, moved by r²SCAN's step from its k-point to the true top, and the gap of 2.2 eV is HSE06's by our DFT code. These values leave out spin–orbit coupling, which narrows the ground state's gap by 0.06 eV.", "A carrier is widely spread in the hybrid. In so small a cell its exchange with itself and the size correction then make its level too deep, so that isn't settled. In our tests such acceptors came out 0.15 to 0.35 eV deeper than measured.", "As the Fermi level rises through the gap, the defect's charge goes from 0 to −1. (0/−1) isn't settled, and came out 0.27 eV above the valence-band top and 1.92 eV below the conduction-band bottom. No positive state was found to be stable in the gap (though the crossing (+1/0) lies only 0.10 eV inside the valence band).", "Counting from the valence-band top, the study from r²SCAN+rVV10's energies, in the same gap, has (0/−1) at 0.14 eV.", "At a charge of −1, it has 3 Se at 2.52 Å and 1 Te at 2.72 Å, where Al had 3 Se at 2.40 Å and 1 Te at 2.60 Å. At a charge of 0, with one unpaired electron and 36% of the atoms' spin on two Te and two Se, it has 3 Se at 2.53 Å and 1 Te at 2.75 Å, where Al had 3 Se at 2.40 Å and 1 Te at 2.60 Å.", "At a charge of 0 a carrier has a wide orbital, which in so small a cell gains up to 0.11 eV too much by exchange with itself, so it may be bound that much less."], "on_the_method": {"known_error": "Only two deep acceptors' levels were checked, which were 0.06 and 0.13 eV deeper than measured."}}, "run_times": {"this_property": ["Our DFT code, r²SCAN single point, 2 runs (8 atoms): 8 s (50 k-points) and 30 s (200 k-points) on 4 vCPUs.", "Our DFT code, r²SCAN single point with band energies, 2 runs (8 atoms, 50 k-points): 9 s (bands at 5 k-points) and 18 s (bands at 106 k-points) on 4 vCPUs (AMD EPYC).", "Our DFT code, HSE06 single point with band energies (8 atoms, 50 k-points, bands at 3 k-points): 92 s on 16 vCPUs (AMD EPYC).", "Our DFT code, r²SCAN single point with band energies (8 atoms, 5×5×5 k-mesh, bands at 4 k-points): 18 s on 4 vCPUs (AMD EPYC).", "Our DFT code, r²SCAN DFPT Γ-point phonons, permittivity and Born charges with their ground state (8 atoms, 75 k-points, 7×7×7 k-mesh for the density and further k-points of its own for the field's response): 78 s on 16 vCPUs (AMD EPYC).", "pydefect, finite-size charge corrections, 10 runs: 3 to 4 s each on 4 vCPUs (AMD EPYC), summing to 31 s.", "Its runs, timed or not, include those on the perfect crystal, and the semilocal search for the defect's structures."]}}